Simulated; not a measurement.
{"formula": "BaNpO4(OH)·H2O", "space_group": "P-1", "property": "orbital make-up of the electronic states", "method": {"name": "r²SCAN, with Löwdin's projections of the states", "program": "our DFT code", "known_error": "In our tests on 61 crystals, our DFT code and VASP agreed within 0.05 eV on a centre and 1 point on a share nine times in ten, but another choice of orbitals often changes a share by 10 to 60% of itself, and typically moves a centre by 0.1 eV, or by 0.3 for an early metal's d and 0.7 for a metal's p."}, "notes": ["Our DFT code projects the states on free atoms' orbitals, made orthogonal by Löwdin's method, and our own script averages over energy, so counts and shares are approximate.", "A shell's centre is the mean energy of the middle 80% of its filled states, over all its element's atoms, and its marks are the means around their 10% and 90% points. Its count includes its share of the bonds, so a formally empty shell has one too.", "What a shell has below the lowest energy that is counted, as in the 2s bands of N, O and F, is left out, so its count can be short.", "Energies are from the valence-band top, and states are counted down to −12 eV, or −17 for Ba 5p. A shell may have gaps between its marks, so its centre is a mean and needn't be a level. Weight in a distant band can pull a mark far out, and the centre too.", "In reality the 5f states of Np are much changed by spin–orbit coupling and by correlation, which are left out, so their figures are only a rough guide.", "The shares of the highest filled and the lowest empty state are means over any states that are degenerate with them. Those within 0.3 eV can differ, since a flatter band nearby can outweigh that state.", "The rest of the states lies in shells that aren't named, such as most elements' outer s, or in no orbital, as between the atoms. Most metals' empty p shells aren't projected on, so their neighbours' counts and shares take in part of that weight.", "The empty d shell of Ba is projected on for the shares, and not for the counts.", "The d shells of Ba and Np are wide enough to take in part of the neighbours' states, so their weight in the filled states can be too high.", "These states are calculated without spin–orbit coupling, which would split Ba 5p.", "The remaining notes are on the crystal's structure and ground state.", "Where empty 5f levels set the gap, that in r²SCAN can be far narrower than a hybrid functional's, and we haven't tested it against measurement.", "With spin–orbit coupling a gap in r²SCAN is usually too narrow, so it needn't be nearer the real one than the gap without."], "values": {"filled_shells": {"Ba 5p": {"electrons_per_atom": 5.9, "centre_eV": -10.21, "lower_mark_eV": -10.5, "upper_mark_eV": -9.2}, "Np 6d": {"electrons_per_atom": 1.7, "centre_eV": -3.04, "lower_mark_eV": -4.6, "upper_mark_eV": -2.1}, "Np 5f": {"electrons_per_atom": 3.6, "centre_eV": -1.73, "lower_mark_eV": -2.9, "upper_mark_eV": -0.2}, "O 2p": {"electrons_per_atom": 4.7, "centre_eV": -2.29, "lower_mark_eV": -5.1, "upper_mark_eV": -0.5}, "H 1s": {"electrons_per_atom": 0.3, "centre_eV": -6.4, "lower_mark_eV": -7.5, "upper_mark_eV": -3.7}}, "shares_within_0.3_eV_of_the_valence_band_top_percent": {"O 2p": 63, "Np 5f": 27, "Ba 5d": 1, "the rest": 9}, "shares_within_0.3_eV_of_the_conduction_band_bottom_percent": {"Np 5f": 99}, "shares_of_the_highest_filled_state_percent": {"O 2p": 66, "Np 5f": 25, "Ba 5d": 1, "the rest": 8}, "shares_of_the_lowest_empty_state_percent": {"Np 5f": 99}}, "structure": {"cell": {"a": 6.79, "b": 7.009, "c": 7.406, "alpha": 89.58, "beta": 65.52, "gamma": 66.42}, "sites": [["Ba", "2i", 0.2089, 0.4601, 0.167], ["Np", "1a", 0, 0, 0], ["Np", "1h", 0.5, 0.5, 0.5], ["O", "2i", 0.0754, 0.2341, 0.9799], ["O", "2i", 0.2108, 0.4918, 0.54], ["O", "2i", 0.2475, 0.8418, 0.0712], ["O", "2i", 0.2938, 0.8658, 0.6585], ["O", "2i", 0.3207, 0.0808, 0.3245], ["O", "2i", 0.4648, 0.4384, 0.7554], ["H", "2i", 0.2667, 0.9543, 0.5612], ["H", "2i", 0.3443, 0.964, 0.2354], ["H", "2i", 0.4774, 0.061, 0.3121]], "relaxed_in": "r²SCAN", "starting_structure": "a calculated one from the Materials Project"}, "ground_state": {"method": "r²SCAN", "program": "our DFT code", "energy_above_hull_meV_per_atom": 30, "magnetic_order": "none"}, "notes_on_the_results": {"notes": ["The highest energy at which Ba 5p holds most of the states is −9.74 eV, and the next band begins 2.15 eV above that."]}, "run_times": {"this_property": ["Our DFT code, r²SCAN single point with density of states, 2 runs (22 atoms, 80 k-points, 810-point k-mesh for the density of states): 65 to 68 s each on 16 vCPUs (AMD EPYC).", "Of these, the runs added for the analysis of the shells (methods run: r²SCAN) used 17 vCPU-minutes.", "Of these, the runs added for the analysis of the band edges (methods run: r²SCAN) used 18 vCPU-minutes.", "A calculation may also rest on runs that weren't added for it."]}}